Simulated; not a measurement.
{"formula": "Al7Se10", "space_group": "R32", "property": "band gap under pressure", "method": {"name": "r²SCAN+rVV10, from cells of slightly less and more volume with the shape and atoms relaxed, at 0 K", "program": "dft", "known_error": "In our tests of r²SCAN on nine mostly stiff crystals without moments, the gap's dE/d ln V was on average 1.0 eV from the measured one and its dE/dP 7 meV per GPa, though a soft crystal's error per GPa can be many times that."}, "notes": ["The remaining notes are on the crystal's structure and ground state.", "The gap in r²SCAN+rVV10 is typically 20 to 30% too narrow, by our tests."], "structure": {"cell": {"a": 13.341, "c": 16.745}, "sites": [["Al", "6c", 0, 0, 0.0766], ["Al", "18f", 0.006, 0.5901, 0.7491], ["Al", "18f", 0.0789, 0.8846, 0.2716], ["Se", "6c", 0, 0, 0.3268], ["Se", "9d", 0.4174, 0, 0], ["Se", "9e", 0.8207, 0, 0.5], ["Se", "18f", 0.0317, 0.5664, 0.3912], ["Se", "18f", 0.0607, 0.1913, 0.1322]], "relaxed_in": "r²SCAN+rVV10", "starting_structure": "a guess, made by putting other elements into another crystal's structure, and relaxing or resizing it with learned potentials"}, "values": {"gap_slope_with_pressure_meV_per_GPa": 73.0, "gap_slope_with_log_volume_eV": -1.99, "least_direct_gap_slope_with_log_volume_eV": -1.95, "hydrostatic_bulk_modulus_GPa": 27.2}, "ground_state": {"method": "r²SCAN+rVV10", "program": "dft", "energy_above_hull_meV_per_atom": 6, "band_gap_eV": 2.55, "magnetic_order": "none"}, "notes_on_the_results": {"notes": ["With 2% less and more volume (steps of 0.02 in ln V), and the shape and atoms relaxed, the pressure changes by +0.58 and −0.51 GPa, which is a bulk modulus of 27.2 GPa. Each 1% of volume changes a by 0.39% and c by 0.22%.", "The r²SCAN+rVV10 gap changes by +39 meV when squeezed and by −40 meV when stretched, so dE/d ln V is −1.99 eV and dE/dP is 73.0 meV per GPa.", "The least direct gap changes by +38 meV when squeezed and by −40 meV when stretched, so its dE/d ln V is −1.95 eV and its dE/dP is 71.6 meV per GPa."]}, "run_times": {"this_property": ["r²SCAN+rVV10 relaxation in a fixed cell, 5 runs (34 atoms, 54 k-points): from 16 s (1 step) to 3.1 min (5 steps) on 16 vCPUs, summing to 8.8 min.", "r²SCAN+rVV10 single point with band energies, 3 runs (34 atoms, 3×3×3 k-mesh, bands at 27 k-points): 43 to 68 s each on 16 vCPUs (Intel Xeon), summing to 3.0 min.", "Together these used 3.1 vCPU-hours."]}}